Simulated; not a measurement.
{"reaction": "SnH3 → SnH2 + H", "what": "Loss of H from tin trihydride as a radical, in the gas", "about": "Each species is calculated as one uncharged molecule in vacuum, in its lowest form found, whatever its form in a real solid, liquid or vapour. Molecules are chosen to fill series, and some have never been made.", "series": ["Loss of H from MH3 as a radical, in the gas", "Loss of X from SnX3 as a radical, in the gas", "Loss of H from SnHₙ as a radical, in the gas"], "method": {"program": "The DFT code, in Gaussian basis sets, with all electrons and scalar relativity (X2C).", "structures": "Shapes, conformers and spins were searched with the learned potential OrbMol-v2. The lowest few of each spin were then relaxed in PBE0-D3(BJ), which also gave the harmonic vibrations. That used x2c-TZVPPall on C and H, and the energies' basis on other atoms.", "energies": "Single points on those structures, each with a search for lower electronic states, in x2c-TZVPPall (quadruple zeta from K on) with added diffuse functions, and with no counterpoise correction. Open shells are unrestricted, and so is a singlet where that lowers it. Each species has the spin that is lowest in ωB97M-V, which is the main method. ωB97M(2) is a double hybrid.", "CCSD(T)": "On restricted Hartree–Fock orbitals, in x2c-TZVPPall, plus MP2's change on going to x2c-QZVPPall with added diffuse functions. Hf to Hg instead have cc-pwCVTZ-PP and cc-pwCVQZ-PP, with core potentials. The valence is correlated, with any shells just under it, and the rest is frozen. It isn't extrapolated to a complete basis.", "thermal_terms": "An ideal gas at 1 bar, of rigid rotors with PBE0-D3(BJ)'s unscaled harmonic vibrations. The entropy of modes under about 100 cm⁻¹ is damped by Grimme's formula. Only one conformer counts, so entropies and free energies of floppy molecules are rough. All the methods share these terms, and the spin–orbit shift.", "charges_and_bond_orders": "Intrinsic charges and spin populations come from the DFT code's own form of intrinsic atomic orbitals, and bond orders are Wiberg–Mayer indices in similar orbitals.", "spin_orbit_coupling": "Its shift is that of self-consistent two-component PBE0, in a triple-zeta basis with spin–orbit core potentials on heavy atoms. A light degenerate radical has its first-order lowering instead, and a free F, Cl or Br atom has its hydride's shift plus that lowering (an atom's from the DFT code's built-in PBE atom)."}, "check_against_measurements": "On 36 measured main-group bond enthalpies (nearly all to H, halogens or alkyls, and none of them to Ga or In), ωB97M-V is off by a mean of 10 kJ/mol (3.1%), and passes the marks that were set beforehand. Its changes between like molecules are 18% off, and 40 of the 40 clear ones have the right sign. The other methods' mean errors are PBE0-D3(BJ) 4.7% on 39, r²SCAN-D4 5.4% on 39, ωB97M(2) 3.3%, CCSD(T) 3.3% on 38. Cases that the two ωB97M functionals were probably fitted to don't count for those.", "check_of_the_search": "Of 139 random reactions that were searched again, with 2.5 times the effort and other random starts, 0 of 263 species and 2 of 32 saddles came out over 4 kJ/mol lower. The largest fall in a barrier was 41 kJ/mol (13%). The reaction enthalpies moved by a mean of 0.1 kJ/mol (0.04%). That leaves out 1 whose repeat hadn't ended.", "products_less_reactants": {"enthalpy_at_298_K_kJ_per_mol": {"ωB97M-V": 205.0, "PBE0-D3(BJ)": 204.4, "r²SCAN-D4": 216.7, "ωB97M(2)": 204.7, "CCSD(T)": 199.2}, "agreement": "The 5 values agree on its sign. They span 18 kJ/mol, or 9% of ωB97M-V's.", "its_parts_kJ_per_mol": {"ωB97M-V electronic energy": 221.1, "spin–orbit shift": -0.8, "PBE0-D3(BJ) zero-point energy": -20.7, "heating to 298 K": 5.4}, "PBE0-D3(BJ)_entropy_at_298_K_J_per_mol_K": 104, "ωB97M-V_Gibbs_energy_at_1_bar_kJ_per_mol": {"298 K": 174, "500 K": 152, "700 K": 130}, "D3(BJ)_dispersion's_part_of_PBE0's_value_kJ_per_mol": 1.1}, "the_broken_bond_in_PBE0-D3(BJ)": {"ligand": "H", "distances_Å": {"Sn–H": 1.716}, "bond_order": 0.96, "relaxed_force_constant_N_per_m": 209, "ligand's_intrinsic_charge_e": -0.13, "ligand's_Bader_charge_e": -0.34, "electronic_energy_to_part_the_unrelaxed_fragments_kJ_per_mol": 241, "their_relaxation_afterwards_kJ_per_mol": {"the rest": -22, "the ligand": 0}}, "ceilings_on_the_rate": {"method": "A rough ceiling, as no path was searched: the equilibrium constant, times the rate at which the two products would rejoin if every collision of hard spheres 5 Å across did so, and at most kT/h. A barrier to rejoining, a change of spin or the need to line up makes the real rate lower, perhaps by powers of ten. It's the forward rate alone, in the high-pressure limit, so a small molecule at a reactor's pressure can be far slower, and a surface far faster. The rates aren't checked against measurements, and an error of 10 kJ/mol changes one 8-fold at 300 °C. The methods share their entropies, whose error can be tenfold too, and isn't in the spread.", "200 °C": {"log10_of_the_rate_per_s": {"ωB97M-V": -6.6, "PBE0-D3(BJ)": -6.5, "r²SCAN-D4": -7.8, "ωB97M(2)": -6.5, "CCSD(T)": -5.9}, "spread_across_methods_in_powers_of_ten": 1.9, "in_ωB97M-V": {"set_by": "the products' parting", "ΔH_kJ_per_mol": 207, "log10_of_the_prefactor_of_exp(−ΔH/RT)_per_s": 16.3}}, "300 °C": {"log10_of_the_rate_per_s": {"ωB97M-V": -2.6, "PBE0-D3(BJ)": -2.6, "r²SCAN-D4": -3.7, "ωB97M(2)": -2.6, "CCSD(T)": -2.1}, "spread_across_methods_in_powers_of_ten": 1.6, "in_ωB97M-V": {"set_by": "the products' parting", "ΔH_kJ_per_mol": 207, "log10_of_the_prefactor_of_exp(−ΔH/RT)_per_s": 16.3}}, "400 °C": {"log10_of_the_rate_per_s": {"ωB97M-V": 0.2, "PBE0-D3(BJ)": 0.2, "r²SCAN-D4": -0.7, "ωB97M(2)": 0.2, "CCSD(T)": 0.6}, "spread_across_methods_in_powers_of_ten": 1.4, "in_ωB97M-V": {"set_by": "the products' parting", "ΔH_kJ_per_mol": 208, "log10_of_the_prefactor_of_exp(−ΔH/RT)_per_s": 16.3}}}, "species": [{"species": "SnH3", "name": "tin trihydride", "formula": "H3Sn", "spin": "doublet", "⟨S²⟩_in_ωB97M-V": 0.751, "starts_relaxed": {"by the learned potential": 16, "by DFT, until clearly higher": 3}, "in_PBE0-D3(BJ)": {"bonds_to_the_centre": [{"ligand": "H", "count": 3, "distances_Å": {"Sn–H": 1.716}, "bond_order": 0.96, "relaxed_force_constant_N_per_m": 209, "ligand's_intrinsic_charge_e": -0.13}], "angles_degrees": {"H–Sn–H": [110]}, "centre's_charge_e": {"intrinsic": 0.38, "Bader": 1.01}, "centre's_intrinsic_spin_population": 0.93, "dipole_moment_D": 0.27, "highest_filled_level_eV": -6.13, "orbital_gap_eV": 3.09, "zero_point_energy_kJ_per_mol": 46.1, "entropy_at_298_K_J_per_mol_K": 240, "strongest_harmonic_infrared_bands_[cm⁻¹,km/mol]": [[632, 93], [697, 132], [1870, 29], [1907, 440]], "atoms_Å": "Sn 0.000 0.000 0.000; H 1.246 -0.914 -0.747; H 0.474 1.646 0.113; H -0.314 -0.622 1.568"}}, {"species": "SnH2", "name": "tin dihydride", "formula": "H2Sn", "spin": "singlet", "spins_tried": ["singlet", "triplet"], "starts_relaxed": {"by the learned potential": 18, "by DFT, until clearly higher": 6}, "in_PBE0-D3(BJ)": {"bonds_to_the_centre": [{"ligand": "H", "count": 2, "distances_Å": {"Sn–H": 1.774}, "bond_order": 0.97, "relaxed_force_constant_N_per_m": 176, "ligand's_intrinsic_charge_e": -0.16}], "angles_degrees": {"H–Sn–H": [91]}, "centre's_charge_e": {"intrinsic": 0.32, "Bader": 0.84}, "dipole_moment_D": 0.67, "highest_filled_level_eV": -6.62, "orbital_gap_eV": 3.63, "zero_point_energy_kJ_per_mol": 25.4, "entropy_at_298_K_J_per_mol_K": 230, "strongest_harmonic_infrared_bands_[cm⁻¹,km/mol]": [[786, 76], [1730, 846]], "atoms_Å": "Sn 0.000 0.000 0.000; H 1.169 0.105 -1.330; H 1.075 -1.102 0.882"}}, {"species": "H", "name": "hydrogen atom", "formula": "H", "smiles": "[H]", "spin": "doublet", "⟨S²⟩_in_ωB97M-V": 0.75}], "run_times": ["search over shapes, conformers and spins, with the learned potential OrbMol-v2, 2 runs (3 to 4 atoms): 14 to 18 s each on 4 vCPUs (AMD EPYC).", "PBE0-D3(BJ) relaxations and vibrations, in the DFT code, 3 runs (1 to 4 atoms): 4 to 40 s each on 4 vCPUs (AMD EPYC, Intel Xeon).", "single points in four functionals, with PBE0's charges and bond orders, in the DFT code, 3 runs (1 to 4 atoms): 7 to 17 s each on 4 vCPUs (AMD EPYC, Intel Xeon).", "PBE0 single points without and with spin–orbit coupling, in the DFT code, 3 runs (1 to 4 atoms): 3 to 5 s each on 4 vCPUs (AMD EPYC).", "CCSD(T) in a triple-zeta basis, and MP2 in a quadruple-zeta one, in the DFT code, 3 runs (1 to 4 atoms): 2 to 10 s each on 4 vCPUs (AMD EPYC).", "PBE0-D3(BJ) single points of the two unrelaxed fragments, in the DFT code (3 atoms): 8 s on 4 vCPUs (AMD EPYC)."]}